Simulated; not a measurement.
{"film": "amorphous In–Ga oxide (In:Ga = 1:2)", "defect": "an oxygen vacancy", "method": "Plane-wave PAW DFT in VASP 6.6.1, with the potentials In_d, Ga_d_GW, Zn, O and H, at 450 eV, in a periodic amorphous cell of about 72 metal atoms, made self-consistent at the one k-point (¼, ¼, ¼). Each run begins with a rough one in PBEsol, which in a charged cell gives a BRMIX warning, as it starts from neutral atoms. Every run is a single point at a structure that r²SCAN relaxed in our DFT code, in a cell that a learned potential had quenched. A defect's structure is a minimum from a search about one site. It needn't be the lowest there, nor its charge the stable one. The cell has one defect for about 100 O, and a uniform background cancels any charge. Its O are matched to the perfect film's by the least movement, which also names any vacant site, and a distance from the defect is from the nearest of that site and its H. The O K edge is the absorption of X-rays by one O's 1s electron, in the dipole approximation, as the mean of three polarisations. The cell is made self-consistent, without spin, with a whole 1s electron or half of one taken from that O and from the cell, in the meta-GGA r²SCAN or LAK. With that density held, the empty levels are found at four special k-points. A line's energy is its level, plus the cost in total energy of the whole hole in the same functional, plus one constant for each method, which puts crystalline ZnO's highest peak at 537.6 eV, the median of seven published spectra, which span 1.1 eV. Lines are Gaussians, 1 eV wide at half height, and there are no vibrations or excitations of a second electron. Everything is for 528 to 548 eV. The edge is where the cross-section first reaches 0.25 Mb, the mean energy is weighted by it, and a peak is a maximum that stands out by 3% of the highest. An initial-state shift is the depth of r²SCAN's 1s level with no hole, less the mean in the perfect cell. For that, the levels of the half of the atoms that lie furthest from the defect are aligned with the perfect cell's. The O is the hydroxyl's, or at a vacancy the one within 4 Å whose level the vacancy changes most, up or down. It's compared with the O at the same site of the perfect film. A film's spectrum would be the mean over all its O. In, Ga and Zn count as bonded to O within 2.65, 2.35 and 2.5 Å, and to H within 2.45, 2.2 and 2.25, and H to O within 1.3.", "film's_making": "The film is modelled by 8 cubic, periodic and stoichiometric cells of 180 atoms, with no surface and no hydrogen of their own. A learned potential cooled each from a melt, at 10 K/ps from 1,900 to 700 K, at no pressure. r²SCAN relaxed the cells to zero pressure, though a cube keeps a shear stress of about 1 GPa, and aged them: it put a vacancy (neutral, and +2) or a proton at each O, or a hydride beside each metal atom, relaxed, undid that and relaxed again, and kept any form that was over 0.04 eV lower with no O–O or metal–metal bond. A wider search can still find lower ones. A sputtered or ALD film isn't made so, and its structure may differ.", "known_errors": "At three sites in r²SCAN with a whole hole, a 3×3×3 mesh in place of the four k-points changed the cross-section by 1% on average, and moved the edge and peaks by at most 0.1 eV, though a faint peak can come or go. No larger cell was tried, and no second code has repeated a spectrum.", "lab_check": "Six measured peaks of crystalline β-Ga₂O₃, In₂O₃ and Mg(OH)₂ were compared with our nearest ones. On the scale that we had fixed beforehand, from the highest peaks of ZnO and MgO, r²SCAN's with a whole hole were 1.0 eV off on average, or 30% of the peaks' spacing, which misses our bar of 15%. That matched different peaks of MgO, so after seeing the spectra we set the scale here on ZnO alone. On it the miss is 0.5 eV (15%) with a whole hole in either functional, which is no fresh test. Half a hole does as well on the oxides, but gives no separate first peak in the hydroxide. The heights weren't checked, and we found no measured spectrum of a film like these or of a defect.", "series": "O K edges: oxygen vacancies in amorphous In–Ga oxide (In:Ga = 1:2)", "cell": {"name": "cell 8, site 72", "atoms_with_no_defect": "In24 Ga48 O108", "side_Å": 13.18, "film's_density_g/cm³": 5.82}, "charge": "0", "metals_about_the_vacant_site_in_the_perfect_film": "InGa2", "atoms_within_4_Å_of_the_defect_or_described_below,_by_their_numbers_in_this_cell,_xyz_in_Å": "the vacant site: 0.00 0.00 0.00; In 5: 0.42 1.38 -0.69; Ga 42: 0.14 -1.31 -1.10; O 165: 0.17 1.56 1.44; Ga 69: -0.96 0.31 2.15; O 117: -1.90 -1.19 -1.46; O 175: 1.89 -1.90 -0.35; O 89: -1.72 1.98 -1.34; O 163: -1.44 -1.52 2.22; O 167: -0.29 -3.13 -0.31; Ga 25: -2.24 0.45 -2.21; O 120: -2.60 1.08 1.87; O 80: 0.49 -1.73 -2.90; O 162: 2.24 2.61 -0.24; O 140: 0.88 2.01 -2.78; Ga 40: -1.55 -3.09 1.21; Ga 53: 3.54 -1.20 -0.82; O 159: -0.16 0.14 3.86; O 118: 3.84 0.16 0.43; Ga 32: 1.64 -3.52 0.52", "O": "atom 140", "is": "the most changed O within 4 Å", "neighbours_(and_how_many_O_each_metal_has)": "Ga at 1.84 Å (4 O), In at 2.03 Å (4 O), In at 2.23 Å (4 O)", "from_the_defect_Å": 3.54, "in_the_perfect_film": "Ga at 1.86 Å (4 O), In at 2.06 Å (4 O), In at 2.14 Å (5 O)", "moved_from_there_Å": 0.13, "initial-state_shift_in_r²SCAN_eV": 0.21, "of_which_the_change_from_the_perfect_film_eV": -0.46, "absorption_in_the_perfect_film": {"cross-section_in_Mb_at_every_0.5_eV_from_528_eV": {"r²SCAN, whole hole": "0.00 0.00 0.00 0.00 0.00 0.01 0.05 0.15 0.36 0.76 0.94 0.93 0.94 0.87 0.75 0.67 0.61 0.67 0.78 0.75 0.69 0.62 0.51 0.48 0.52 0.55 0.53 0.47 0.45 0.46 0.46 0.39 0.33 0.29 0.29 0.31 0.32 0.33 0.34 0.32 0.32", "r²SCAN, half a hole": "0.00 0.00 0.00 0.00 0.00 0.01 0.05 0.15 0.36 0.69 0.93 0.95 0.92 0.92 0.84 0.73 0.69 0.85 0.96 0.92 0.86 0.75 0.66 0.63 0.65 0.69 0.67 0.62 0.62 0.63 0.54 0.44 0.37 0.34 0.35 0.36 0.37 0.38 0.36 0.36 0.38", "LAK, whole hole": "0.00 0.00 0.00 0.00 0.00 0.01 0.07 0.17 0.40 0.79 0.91 0.90 0.93 0.89 0.77 0.67 0.58 0.64 0.74 0.70 0.65 0.59 0.50 0.46 0.49 0.52 0.50 0.46 0.44 0.44 0.44 0.38 0.32 0.29 0.29 0.30 0.32 0.33 0.34 0.31 0.32"}, "peaks_in_eV_(and_Mb)": {"r²SCAN, whole hole": "533.0 (0.94), 537.1 (0.79), 540.6 (0.56)", "r²SCAN, half a hole": "533.3 (0.96), 537.0 (0.96), 540.5 (0.69)", "LAK, whole hole": "534.0 (0.93), 537.1 (0.75), 540.5 (0.52)"}, "edge_eV": {"r²SCAN, whole hole": 531.81, "r²SCAN, half a hole": 531.77, "LAK, whole hole": 531.75}, "mean_energy_eV": {"r²SCAN, whole hole": 538.35, "r²SCAN, half a hole": 538.6, "LAK, whole hole": 538.29}}, "absorption_with_the_defect": {"cross-section_in_Mb_at_every_0.5_eV_from_528_eV": {"r²SCAN, whole hole": "0.00 0.00 0.00 0.00 0.00 0.05 0.22 0.36 0.42 0.68 0.87 0.87 0.84 0.71 0.63 0.63 0.64 0.72 0.73 0.71 0.76 0.64 0.52 0.53 0.56 0.53 0.48 0.46 0.46 0.43 0.39 0.35 0.31 0.32 0.33 0.33 0.33 0.33 0.32 0.34 0.38", "r²SCAN, half a hole": "0.00 0.00 0.00 0.00 0.01 0.07 0.19 0.31 0.52 0.77 0.89 0.83 0.77 0.76 0.74 0.69 0.77 0.86 0.83 0.91 0.92 0.77 0.69 0.70 0.70 0.66 0.63 0.62 0.59 0.54 0.47 0.40 0.37 0.37 0.37 0.36 0.38 0.37 0.37 0.40 0.43", "LAK, whole hole": "0.00 0.00 0.00 0.00 0.01 0.07 0.27 0.35 0.42 0.69 0.85 0.86 0.84 0.70 0.63 0.61 0.63 0.71 0.69 0.68 0.71 0.60 0.49 0.51 0.54 0.51 0.47 0.45 0.44 0.40 0.38 0.34 0.31 0.32 0.33 0.33 0.33 0.33 0.31 0.33 0.37"}, "peaks_in_eV_(and_Mb)": {"r²SCAN, whole hole": "533.2 (0.88), 536.7 (0.74), 537.9 (0.76), 540.0 (0.56)", "r²SCAN, half a hole": "533.0 (0.89), 536.5 (0.86), 537.8 (0.95)", "LAK, whole hole": "533.7 (0.86), 536.6 (0.71), 537.9 (0.72), 540.0 (0.54)"}, "edge_eV": {"r²SCAN, whole hole": 531.07, "r²SCAN, half a hole": 531.25, "LAK, whole hole": 530.95}, "mean_energy_eV": {"r²SCAN, whole hole": 538.31, "r²SCAN, half a hole": 538.52, "LAK, whole hole": 538.26}}, "change_from_the_perfect_film_eV": {"edge": {"r²SCAN, whole hole": -0.74, "r²SCAN, half a hole": -0.52, "LAK, whole hole": -0.8}, "mean energy": {"r²SCAN, whole hole": -0.04, "r²SCAN, half a hole": -0.08, "LAK, whole hole": -0.03}}, "run_times": ["r²SCAN ground state, with core levels and field gradients, in VASP, 2 runs (179 to 180 atoms): 744 to 852 s each on 16 vCPUs (AMD EPYC).", "r²SCAN single point with a core hole, and its absorption at that density, in VASP, 2 runs (179 to 180 atoms): 1,465 to 1,895 s each on 16 vCPUs (AMD EPYC).", "r²SCAN single point with half a core hole, and its absorption at that density, in VASP, 2 runs (179 to 180 atoms): 1,564 to 2,345 s each on 16 vCPUs (Intel Xeon).", "LAK single point with a core hole, and its absorption at that density, in VASP, 2 runs (179 to 180 atoms): 2,595 to 3,207 s each on 16 vCPUs (AMD EPYC).", "LAK ground state, with core levels and field gradients, in VASP, 2 runs (179 to 180 atoms): 830 to 936 s each on 16 vCPUs (AMD EPYC, Intel Xeon)."]}